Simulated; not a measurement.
{"formula": "Rb2CuF6", "space_group": "I4/mmm", "property": "effective masses", "method": {"name": "r²SCAN without spin–orbit coupling or phonons, as the bare bands' conductivity masses, averaged over each edge's carriers at 300 K", "program": "The DFT code and BoltzTraP2 26.3.1"}, "notes": ["A carrier's mass is the harmonic mean over directions.", "The distance to the next band is the least at one k-point, among the states within 0.1 eV of the edge.", "The masses are averaged over magnetic domains.", "The moments are held in their order, which a real crystal may have lost at 300 K. Another order, even of nearly the same energy, can halve or double a heavy mass.", "Values are capped at 50 mₑ. A heavier mass is only rough, and the interpolation's noise can make it far too light.", "The remaining notes are on the crystal's structure and ground state.", "r²SCAN can choose the wrong magnetic order, or give one to a crystal that really has none."], "caution": "Some of these results are doubtful; see the notes after them.", "values": {"electron_mass_mₑ": 8.3, "electron_masses_by_direction_mₑ": {"in the ab plane": 10, "along c": 5.9}, "electron_density_of_states_mass_mₑ": 5.8, "effective_density_of_conduction_states_at_300_K_per_cm3": 3.5e+20, "distance_to_the_next_conduction_band_of_its_spin_eV": 0.52, "hole_mass_mₑ": "over 50", "hole_masses_by_direction_mₑ": {"in the ab plane": "over 50", "along c": "over 50"}, "hole_density_of_states_mass_mₑ": 28, "effective_density_of_valence_states_at_300_K_per_cm3": 3.7e+21, "distance_to_the_next_valence_band_of_its_spin_eV": 0.72}, "structure": {"cell": {"a": 6.08, "c": 8.117}, "sites": [["Rb", "4d", 0, 0.5, 0.25], ["Cu", "2a", 0, 0, 0], ["F", "4e", 0, 0, 0.2161], ["F", "8h", 0.216, 0.216, 0]], "relaxed_in": "r²SCAN", "starting_structure": "a calculated one from the Materials Project"}, "ground_state": {"method": "r²SCAN", "program": "dft", "energy_above_hull_meV_per_atom": 0, "magnetic_order": "antiferromagnetic", "kind_of_order_is_decided_in_this_method": false}, "notes_on_the_results": {"notes": ["Holes: 76 mₑ in the ab plane and 310 along c, with a harmonic mean of 100. Their density-of-states mass, with all bands and valleys, is 28.0 mₑ. At the edge's own wavevector, the next band of its spin lies 0.81 eV lower. Among the states within 0.1 eV of the edge, that vertical distance falls to about 0.72 eV.", "The gap of these bands, 0.37 eV, is well under HSE06's, 2.03, but HSE06 can overstate the gaps of such compounds, so either may be the nearer.", "The real crystal may be a metal, without these band edges.", "The magnetic cell is twice as large as the crystal's primitive cell. That folds the bands, so the next band can be the same one, brought from another wavevector.", "The remaining notes are on the crystal's structure and ground state.", "The crystal's relaxation began in space group Fm-3m with 9 atoms in the primitive cell, and didn't keep that symmetry.", "Learned potentials relaxed some other structures of this formula and put them higher, and DFT didn't calculate them, so one may still be lower.", "The magnetic order is undecided, since the lowest states are too close to rank with confidence.", "Without a U, the gap in r²SCAN of a compound with moments on an open d shell can be several times too narrow."], "on_the_method": {"known_error": "We have no test on magnets or on bands as narrow as its electrons' and holes', whose masses depend strongly on the functional, and whose real carriers often hop as small polarons."}}, "run_times": {"this_property": ["r²SCAN single point with band energies, 4 runs (18 atoms, 144 k-points, spin-polarised): from 9 s (bands at 42 k-points) to 91 s (bands at 320 k-points) on 16 vCPUs, summing to 2.6 min.", "BoltzTraP2, band interpolation and Boltzmann transport (18 atoms, 4 bands, 71 irreducible k-points): 3 s on 4 vCPUs (AMD EPYC).", "Together these used 41 vCPU-minutes."]}}